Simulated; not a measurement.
{"formula": "Ca2RhCu", "space_group": "Amm2", "property": "orbital make-up of the electronic states", "method": {"name": "r²SCAN, with Löwdin's projections of the states", "program": "our DFT code", "known_error": "In our tests on 61 crystals, our DFT code and VASP agreed within 0.05 eV on a centre and 1 point on a share nine times in ten, but another choice of orbitals often changes a share by 10 to 60% of itself, and typically moves a centre by 0.1 eV, or by 0.3 for an early metal's d and 0.7 for a metal's p."}, "notes": ["Our DFT code projects the states on free atoms' orbitals, made orthogonal by Löwdin's method, and our own script averages over energy, so counts and shares are approximate.", "A shell's centre is the mean energy of the middle 80% of its filled states, over all its element's atoms, and its marks are the means around their 10% and 90% points. Its count includes its share of the bonds, so a formally empty shell has one too.", "Energies are from the Fermi level, and states are counted down to −12 eV. A shell may have gaps between its marks, so its centre is a mean and needn't be a level. Weight in a distant band can pull a mark far out, and the centre too.", "Densities of states are of both spins, and are converged to about 5%, except beside narrow peaks and in dips. Those at the Fermi level are averaged over about 0.1 eV, so beside a steep edge they take in its tail.", "The rest of the states lies in shells that aren't named, such as most elements' outer s, or in no orbital, as between the atoms. Most metals' empty p shells aren't projected on, so their neighbours' counts and shares take in part of that weight.", "The empty d shell of Ca is projected on for the shares, and not for the counts.", "The d shell of Ca is wide enough to take in part of the neighbours' states, so its weight at the Fermi level can be too high."], "structure": {"cell": {"a": 4.19, "b": 4.15, "c": 10.48}, "sites": [["Ca", "2a", 0, 0, 0], ["Ca", "2b", 0.5, 0, 0.283], ["Rh", "2a", 0, 0, 0.7015], ["Cu", "2b", 0.5, 0, 0.582]], "relaxed_in": "r²SCAN", "starting_structure": "a calculated one from the Alexandria database"}, "values": {"filled_shells": {"Rh 4d": {"electrons_per_atom": 9.0, "centre_eV": -1.65, "lower_mark_eV": -3.2, "upper_mark_eV": -0.8}, "Cu 3d": {"electrons_per_atom": 9.8, "centre_eV": -2.9, "lower_mark_eV": -3.4, "upper_mark_eV": -1.6}}, "states_at_the_fermi_level_per_eV_per_atom": 0.37, "mean_states_per_eV_per_atom_in_ranges_from_the_fermi_level": {"−1.5 to 0 eV": 1.11, "−0.3 to 0 eV": 0.56, "0 to 0.3 eV": 0.29, "0 to 1.5 eV": 0.48}, "shares_at_the_fermi_level_percent": {"Ca 3d": 33, "Rh 4d": 25, "Cu 3d": 6, "the rest": 35}, "states_at_the_fermi_level_per_eV_per_atom_of_its_element": {"Ca 3d": 0.24, "Rh 4d": 0.37, "Cu 3d": 0.089}}, "ground_state": {"method": "r²SCAN", "program": "our DFT code", "energy_above_hull_meV_per_atom": 44, "magnetic_order": "none"}, "notes_on_the_results": {"notes": ["Within 1.5 eV of the Fermi level the density of states, per eV and atom and averaged over about 0.1 eV, is highest (2.31) at the lower end of that range. Within 1.5 eV of the Fermi level it is lowest (0.25) at +0.10 eV."]}, "run_times": {"this_property": ["Our DFT code, r²SCAN single point with density of states, 2 runs (4 atoms, 9×9×9 k-mesh, 4,624-point k-mesh for the density of states): 14 to 28 s each on 16 vCPUs.", "Of these, the runs added for the analysis of the shells (methods run: r²SCAN) used 7.5 vCPU-minutes.", "Of these, the runs added for the analysis of the Fermi level (methods run: r²SCAN) used 3.7 vCPU-minutes.", "A calculation may also rest on runs that weren't added for it."]}}